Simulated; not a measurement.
{"series": "Selective deposition: a layer of PhPO₃H₂ [phenylphosphonic acid] on each surface", "what_changes": "the surface", "about": "These values are gathered from the members' own records, and the series may have further members that aren't given here. A pair of members is compared in the methods that have both. The methods disagree on it if two put it in opposite orders, each by more than any stated margin, and it's otherwise too close to tell if one is within that margin. Signs are counted likewise. A percentage is null where the mean size is within the margin. Agreement between methods doesn't show that they're right.", "quantities": [{"quantity": "the energy of adding the first molecule, in eV"}, {"quantity": "the mean energy of adding a molecule, up to the full layer, in eV", "methods_and_checks": [{"for": ["amorphous HfO₂ with 6.7 OH per nm²", "amorphous SiO₂ with 4.1 OH per nm²", "methylated amorphous SiO₂ (a model of SiOCH), with 2.8 Si–CH₃ and 1.4 OH per nm²"], "about": "Plane-wave PAW DFT on slabs in the DFT code, with no zero-point terms. Learned potentials proposed the packings, r²SCAN+rVV10 relaxed them, and any other method is a single point on those. Each energy is that of its own equation, and the full layer is by our own criterion. A lower packing may exist. This method's transition states missed our check against measurements: r²SCAN+rVV10 put 18 of 19, mostly of small molecules on silicon and metals, lower against the gas than experiments do, and was off by 0.38 eV on average (76% of their mean size, or 3.7 decades in a rate at 250 °C), and rev-vdW-DF2 by 0.30 eV (59%). A second check judged r²SCAN+rVV10's mean errors by pass marks that we fixed beforehand. Its measurements are mostly of small molecules, and its desorptions mostly of weakly bound ones, near 200 K. The 55 free-energy barriers to desorption from metals were 22% off, mostly too high, which passes, but is no better than guessing one value for all (rev-vdW-DF2 was 30% off, mostly too low, and misses). Without Au and Ag r²SCAN+rVV10's error is 32%, which would miss. The 31 on bare oxides and graphite were 18% off, which passes (rev-vdW-DF2 was 29% off, and misses). The 20 prefactors of desorption were 1.5 decades off, mostly too high, which only just passes, but is no better than guessing one value for all. The 16 free-energy barriers to a first reaction on metals were 26% off, mostly too low, which misses (rev-vdW-DF2 was 26% off, mostly too low, and misses). The 14 free-energy barriers to a layer's decomposition on metals were 51% off, mostly too high, which misses, and is no better than guessing one value for all (rev-vdW-DF2 was 50% off, and misses). The worst was four times too high, in a perfect layer that left its fragments no free site, and 3 more layers gave no value. The 10 chances that a precursor reacts at a collision were 4.2 decades off, too high in 8, which misses, and is no better than guessing one value for all (rev-vdW-DF2 was 4.0 decades off, too high in 8, and misses). About half of those references are our estimates from the dose that saturates a face, whereas the calculation is for its best site. The 12 chances that H₂ or CH₄ reacts at a collision with a metal were 1.6 decades off, too high in 12, which passes (rev-vdW-DF2 was 1.0 decades off, too high in 10, and passes). The 43 full layers' densities were 27% off, which misses. On metals the outcome was right for 42 of 43 molecules that react on heating, and 18 of 27 that leave whole, which misses. Another 5 of its slowest cases hadn't ended. No rate was checked for a precursor of Mo, Ru or Hf, on a native oxide, or for any precursor on a layer. These are calculated steps on ideal slabs, and no forecast of whether or where a film grows, even where the methods agree. A rule that we built on such steps called 22 of 50 published cases of selective deposition rightly (44%), where always saying “no selectivity” gets 25."}, {"for": ["bare Cu(111)", "bare Mo(110)", "bare Ru(0001)", "bare TiN(100)", "bare W(110)"], "about": "Plane-wave PAW DFT on slabs in the DFT code, with no zero-point terms. Learned potentials proposed the packings, r²SCAN+rVV10 relaxed them, and any other method is a single point on those. Each energy is that of its own equation, and the full layer is by our own criterion. A lower packing may exist. This method's transition states missed our check against measurements: r²SCAN+rVV10 put 18 of 19, mostly of small molecules on silicon and metals, lower against the gas than experiments do, and was off by 0.38 eV on average (76% of their mean size, or 3.7 decades in a rate at 250 °C), and rev-vdW-DF2 by 0.30 eV (59%). A second check judged r²SCAN+rVV10's mean errors by pass marks that we fixed beforehand. Its measurements are mostly of small molecules, and its desorptions mostly of weakly bound ones, near 200 K. The 55 free-energy barriers to desorption from metals were 22% off, mostly too high, which passes, but is no better than guessing one value for all (rev-vdW-DF2 was 30% off, mostly too low, and misses). Without Au and Ag r²SCAN+rVV10's error is 32%, which would miss. The 31 on bare oxides and graphite were 18% off, which passes (rev-vdW-DF2 was 29% off, and misses). The 20 prefactors of desorption were 1.5 decades off, mostly too high, which only just passes, but is no better than guessing one value for all. The 16 free-energy barriers to a first reaction on metals were 26% off, mostly too low, which misses (rev-vdW-DF2 was 26% off, mostly too low, and misses). The 14 free-energy barriers to a layer's decomposition on metals were 51% off, mostly too high, which misses, and is no better than guessing one value for all (rev-vdW-DF2 was 50% off, and misses). The worst was four times too high, in a perfect layer that left its fragments no free site, and 3 more layers gave no value. The 10 chances that a precursor reacts at a collision were 4.2 decades off, too high in 8, which misses, and is no better than guessing one value for all (rev-vdW-DF2 was 4.0 decades off, too high in 8, and misses). About half of those references are our estimates from the dose that saturates a face, whereas the calculation is for its best site. The 12 chances that H₂ or CH₄ reacts at a collision with a metal were 1.6 decades off, too high in 12, which passes (rev-vdW-DF2 was 1.0 decades off, too high in 10, and passes). The 43 full layers' densities were 27% off, which misses. On metals the outcome was right for 42 of 43 molecules that react on heating, and 18 of 27 that leave whole, which misses. Another 5 of its slowest cases hadn't ended. No rate was checked for a precursor of Mo, Ru or Hf, on a native oxide, or for any precursor on a layer. The agreement is also counted without RPBE, for lack of a dispersion term. These are calculated steps on ideal slabs, and no forecast of whether or where a film grows, even where the methods agree. A rule that we built on such steps called 22 of 50 published cases of selective deposition rightly (44%), where always saying “no selectivity” gets 25."}], "members": [{"member": "amorphous SiO₂ with 4.1 OH per nm²", "note": "PhPO₃H₂ + OH* → PC₆H₆O₃* + H₂O, up to 3.4 per nm².", "r²SCAN+rVV10": -0.81, "rev-vdW-DF2": -0.69, "optB88-vdW": -0.94, "HSE06-D3(BJ)": -0.93, "ωB97M-V": -0.87}, {"member": "bare Cu(111)", "note": "PhPO₃H₂ → PC₆H₆O₃* + ½ H₂ (scission of its O–H bond), up to 4.7 per nm².", "r²SCAN+rVV10": -1.82, "rev-vdW-DF2": -1.37, "optB88-vdW": -1.66, "RPBE": 0.58}, {"member": "bare Mo(110)", "note": "PhPO₃H₂ → PC₆H₆O₃* + ½ H₂ (scission of its O–H bond), up to 2.0 per nm².", "r²SCAN+rVV10": -5.4, "rev-vdW-DF2": -4.94, "optB88-vdW": -4.8, "RPBE": -2.41}, {"member": "bare Ru(0001)", "note": "PhPO₃H₂ → PC₆H₆O₃* + ½ H₂ (scission of its O–H bond), up to 1.9 per nm².", "r²SCAN+rVV10": -4.46, "rev-vdW-DF2": -3.86, "optB88-vdW": -3.66, "RPBE": -1.11}, {"member": "bare TiN(100)", "note": "PhPO₃H₂ → PC₆H₆O₃* + ½ H₂ (scission of its O–H bond at the face's N), up to 4.5 per nm². Its own record lists a doubt.", "r²SCAN+rVV10": -3.52, "rev-vdW-DF2": -3.08, "optB88-vdW": -3.44, "RPBE": -1.13}, {"member": "bare W(110)", "note": "PhPO₃H₂ → PC₆H₆O₃* + ½ H₂ (scission of its O–H bond), up to 2.0 per nm².", "r²SCAN+rVV10": -5.26, "rev-vdW-DF2": -4.73, "optB88-vdW": -4.55, "RPBE": -2.13}, {"member": "methylated amorphous SiO₂ (a model of SiOCH), with 2.8 Si–CH₃ and 1.4 OH per nm²", "note": "PhPO₃H₂ + OH* → PC₆H₆O₃* + H₂O, up to 0.7 per nm². Its own record lists a doubt.", "r²SCAN+rVV10": -0.48, "rev-vdW-DF2": -0.44, "optB88-vdW": -0.62, "HSE06-D3(BJ)": -0.62, "ωB97M-V": -0.56}]}]}